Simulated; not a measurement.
{"series": "O in place of N, in a stack of monoclinic HfO₂(010) between TiN(001) electrodes with 3.7 more O per nm², by its depth", "what_changes": "its depth", "about": "These values are gathered from the members' own records, and the series may have further members that aren't given here. A pair of members is compared in the methods that have both. The methods disagree on it if two put it in opposite orders, each by more than any stated margin, and it's otherwise too close to tell if one is within that margin. Signs are counted likewise. A percentage is null where the mean size is within the margin. Agreement between methods doesn't show that they're right.", "quantities": [{"quantity": "the formation energy at the electrode's Fermi level, with atoms from their elements, in eV", "methods_and_checks": ["Plane-wave PAW DFT, with waves that fade out about a cutoff of 510 eV and end at 561, a shifted 2×2×1 k-mesh and 0.2 eV of Gaussian smearing, extrapolated to none. The meta-GGA r²SCAN relaxed all the atoms, and so did the screened hybrid HSE06 for a defect that was put over 3.5 Å into the oxide. The other values, with the meta-GGA LAK's and the GGA PBEsol's, are single points on r²SCAN's structures. Each functional's last run had a search for lower electronic states, and a free spin unless a note says otherwise. A hybrid gives the oxide the widest gap of these, and is the least suited to the metal. Against 10 measured barriers for electrons, in stacks with stoichiometric interfaces, HSE06 was 1.34 eV off on average (42% of their size), mostly too low. That failed our check, as it did no better between like cases than predicting no change. Against 8 measured barriers for electrons, in stacks with oxidised interfaces, HSE06 was 0.80 eV off on average (25% of their size), mostly too low. That failed our check, as it did no better between like cases than predicting no change. A defect's shift of the barrier had the measured sign in 9 of 9 cases in HSE06, as a median over sites, though 7 of those medians were under 0.1 eV. No formation energy or size of a shift was checked. The cell is neutral, so any charge on the defect comes from the electrodes, whose Fermi level sets it. Every value is for this cell's 9.4 × 10¹³ defects per cm², with no correction to a lone defect. Inside the oxide that density favours smaller charges, lowers a positive defect's levels and raises a negative one's. No value has vibrations or temperature. "], "members": [{"member": "4.2 Å inside the electrode from interface 1, where N60 had six Ti", "HSE06": -1.35, "LAK": -1.65, "r²SCAN": -1.64, "PBEsol": -1.56}, {"member": "in the electrode's outer plane at interface 1, where N107 had five Ti", "HSE06": -2.23, "LAK": -2.4, "r²SCAN": -2.37, "PBEsol": -2.32}], "agreement": {"margin": 0.05, "all methods": {"on_each_member's_sign": {"agree": 2, "disagree": 0}, "on_each_pair's_order": {"agree": 1, "disagree": 0}}, "LAK against HSE06": {"on_each_member's_sign": {"agree": 2, "disagree": 0}, "on_each_pair's_order": {"agree": 1, "disagree": 0}, "mean_difference": -0.235, "mean_absolute_difference_as_percent_of_the_mean_size": 13.1, "mean_absolute_difference_in_changes_between_members_as_percent_of_their_mean_size": 14.8}, "r²SCAN against HSE06": {"on_each_member's_sign": {"agree": 2, "disagree": 0}, "on_each_pair's_order": {"agree": 1, "disagree": 0}, "mean_difference": -0.215, "mean_absolute_difference_as_percent_of_the_mean_size": 12.0, "mean_absolute_difference_in_changes_between_members_as_percent_of_their_mean_size": 17.0}, "PBEsol against HSE06": {"on_each_member's_sign": {"agree": 2, "disagree": 0}, "on_each_pair's_order": {"agree": 1, "disagree": 0}, "mean_difference": -0.15, "mean_absolute_difference_as_percent_of_the_mean_size": 8.4, "mean_absolute_difference_in_changes_between_members_as_percent_of_their_mean_size": 13.6}}}, {"quantity": "the shift of the electron barrier at the nearer interface, in eV", "methods_and_checks": ["Plane-wave PAW DFT, with waves that fade out about a cutoff of 510 eV and end at 561, a shifted 2×2×1 k-mesh and 0.2 eV of Gaussian smearing, extrapolated to none. The meta-GGA r²SCAN relaxed all the atoms, and so did the screened hybrid HSE06 for a defect that was put over 3.5 Å into the oxide. The other values, with the meta-GGA LAK's and the GGA PBEsol's, are single points on r²SCAN's structures. Each functional's last run had a search for lower electronic states, and a free spin unless a note says otherwise. A hybrid gives the oxide the widest gap of these, and is the least suited to the metal. Against 10 measured barriers for electrons, in stacks with stoichiometric interfaces, HSE06 was 1.34 eV off on average (42% of their size), mostly too low. That failed our check, as it did no better between like cases than predicting no change. Against 8 measured barriers for electrons, in stacks with oxidised interfaces, HSE06 was 0.80 eV off on average (25% of their size), mostly too low. That failed our check, as it did no better between like cases than predicting no change. A defect's shift of the barrier had the measured sign in 9 of 9 cases in HSE06, as a median over sites, though 7 of those medians were under 0.1 eV. No formation energy or size of a shift was checked. The cell is neutral, so any charge on the defect comes from the electrodes, whose Fermi level sets it. Every value is for this cell's 9.4 × 10¹³ defects per cm², with no correction to a lone defect. Inside the oxide that density favours smaller charges, lowers a positive defect's levels and raises a negative one's. No value has vibrations or temperature. "], "members": [{"member": "4.2 Å inside the electrode from interface 1, where N60 had six Ti", "HSE06": 0.05, "LAK": 0.04, "r²SCAN": 0.03, "PBEsol": 0.03}, {"member": "in the electrode's outer plane at interface 1, where N107 had five Ti", "HSE06": -0.01, "LAK": -0.02, "r²SCAN": -0.02, "PBEsol": -0.02}], "agreement": {"margin": 0.02, "all methods": {"on_each_member's_sign": {"agree": 1, "disagree": 0, "too_close_to_tell": 1}, "on_each_pair's_order": {"agree": 1, "disagree": 0}}, "LAK against HSE06": {"on_each_member's_sign": {"agree": 1, "disagree": 0, "too_close_to_tell": 1}, "on_each_pair's_order": {"agree": 1, "disagree": 0}, "mean_difference": -0.01, "mean_absolute_difference_as_percent_of_the_mean_size": 33.3, "mean_absolute_difference_in_changes_between_members_as_percent_of_their_mean_size": 0.0}, "r²SCAN against HSE06": {"on_each_member's_sign": {"agree": 1, "disagree": 0, "too_close_to_tell": 1}, "on_each_pair's_order": {"agree": 1, "disagree": 0}, "mean_difference": -0.015, "mean_absolute_difference_as_percent_of_the_mean_size": 50.0, "mean_absolute_difference_in_changes_between_members_as_percent_of_their_mean_size": 16.7}, "PBEsol against HSE06": {"on_each_member's_sign": {"agree": 1, "disagree": 0, "too_close_to_tell": 1}, "on_each_pair's_order": {"agree": 1, "disagree": 0}, "mean_difference": -0.015, "mean_absolute_difference_as_percent_of_the_mean_size": 50.0, "mean_absolute_difference_in_changes_between_members_as_percent_of_their_mean_size": 16.7}}}]}